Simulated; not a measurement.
{"formula": "NaLiB2N2H10", "space_group": "P-1", "property": "relaxed structure and formation energy", "method": {"name": "r²SCAN", "program": "dft", "known_error": "On compounds other than oxides and halides in our tests, it missed measured formation enthalpies by 0.06 eV per atom and volumes by 1.6% on average. Its competing phases and elements may have used any of our builds. Put on one zero, their energies agreed within 0.13 meV per atom in nine of ten, but about one magnetic run in fifty ended in another state."}, "notes": ["The hull is built from a list of measured and predicted phases of these elements, in the same method. Most of those were relaxed by a learned potential and then loosely by DFT, which in a few left the potential's cell as it was.", "The formation energy leaves out zero-point energy, which matters with so much hydrogen, and in our tests those of compounds rich in N–H bonds lay 0.06 to 0.19 eV per atom below their measured enthalpies.", "A label such as B1 counts that element's sites, in the structure's order.", "The gap in r²SCAN is typically 20 to 30% too narrow, by our tests."], "values": {"formation_energy_eV_per_atom": -0.43, "energy_above_hull_meV_per_atom": 34, "cohesive_energy_eV_per_atom": 3.43, "band_gap_eV": 4.6, "gap_is_direct": false, "least_direct_gap_eV": 4.77, "density_g_per_cm3": 1.07, "volume_Å3_per_atom": 8.71, "magnetic_order": "none", "dimensions_of_bonding": 3, "is_polar": false, "nearest_neighbours_Å": {"N–H": 1.02, "B–H": 1.23, "Li–H": 2.05, "Na–H": 2.23}, "neighbours": {"Na": "9 H at 2.23 to 2.55 Å", "Li": "3 H (1 at 2.05, 1 at 2.13 and 1 at 2.14 Å) and 3 N (1 at 2.05, 1 at 2.08 and 1 at 2.22 Å)", "B1 and B2": "3 H at 1.23 to 1.24 Å and 1 N at 1.54 to 1.56 Å", "N1": "2 H at 1.02 Å (105° apart), 1 B at 1.54 Å and 1 Li at 2.05 Å", "N2": "2 H at 1.02 Å (105° apart), 1 B at 1.56 Å and 2 Li at 2.08 and 2.22 Å", "H1, H7 and H8": "1 B at 1.23 to 1.24 Å, 1 Li at 2.05 to 2.14 Å and 1 Na at 2.37 to 2.47 Å", "H2 and H6": "1 N at 1.02 Å, facing 1 N at 2.80 to 2.81 Å (N–H···N 123 to 124°, beyond van der Waals contact)", "H3 and H9": "1 B at 1.23 Å and 2 Na at 2.23 to 2.55 Å", "H4": "1 B at 1.23 Å and 2 Na at 2.27 and 2.28 Å", "H5 and H10": "1 N at 1.02 Å"}, "shortest_distances_of_other_pairs_Å": {"Li–Li": 2.62, "Na–B": 2.84, "Na–Li": 3.64, "Na–Na": 3.73}, "lowest_mixture_of_other_formulas": [{"formula": "NaBH4", "space_group": "P4_2/nmc", "share_of_atoms": 0.375, "formation_energy_eV_per_atom": -0.383, "structure_is_from": "the Materials Project"}, {"formula": "Li(NH3)BH4", "space_group": "Pnma", "share_of_atoms": 0.312, "formation_energy_eV_per_atom": -0.386, "structure_is_from": "the Materials Project"}, {"formula": "NH3", "space_group": "P2_13", "share_of_atoms": 0.125, "formation_energy_eV_per_atom": -0.34, "structure_is_from": "the Materials Project"}, {"formula": "LiNH2", "space_group": "I-4", "share_of_atoms": 0.125, "formation_energy_eV_per_atom": -0.563, "structure_is_from": "the Materials Project"}, {"formula": "BN", "space_group": "P6_3/mmc", "share_of_atoms": 0.062, "formation_energy_eV_per_atom": -1.379, "structure_is_from": "the Materials Project"}], "energy_above_that_mixture_meV_per_atom": 34}, "measured": ["Measured: volume 9.06 Å³/atom (296 K, diffraction)."], "structure": {"cell": {"a": 5.056, "b": 7.147, "c": 8.777, "alpha": 102.55, "beta": 101.36, "gamma": 109.6}, "sites": [["Na", "2i", 0.1476, 0.268, 0.4813], ["Li", "2i", 0.4907, 0.061, 0.8697], ["B", "2i", -0.0366, 0.8717, 0.2478], ["B", "2i", 0.3551, 0.6894, 0.6967], ["N", "2i", 0.1078, 0.7573, 0.1429], ["N", "2i", 0.4883, 0.2214, 0.1163], ["H", "2i", 0.0452, 0.9756, 0.7941], ["H", "2i", -0.0232, 0.6825, 0.0262], ["H", "2i", 0.0974, 0.5725, 0.6704], ["H", "2i", 0.1159, 0.9365, 0.3904], ["H", "2i", 0.1325, 0.6419, 0.1868], ["H", "2i", 0.2677, 0.1704, 0.0979], ["H", "2i", 0.2911, 0.2366, 0.7577], ["H", "2i", 0.3625, 0.8316, 0.6373], ["H", "2i", 0.4738, 0.5898, 0.6231], ["H", "2i", 0.5394, 0.341, 0.0678]], "relaxed_in": "r²SCAN", "before_relaxation": {"source": "a calculated one from the Open Quantum Materials Database", "space_group": "P-1", "cell": {"a": 4.931, "b": 6.867, "c": 8.667, "alpha": 103.19, "beta": 102.8, "gamma": 103.61}, "sites": [["Na", "2i", 0.1635, 0.2641, 0.4863], ["Li", "2i", 0.456, 0.0615, 0.8691], ["B", "2i", 0.0044, 0.8627, 0.2506], ["B", "2i", 0.3596, 0.6947, 0.6975], ["N", "2i", 0.1685, 0.7488, 0.1468], ["N", "2i", 0.4537, 0.2199, 0.1173], ["H", "2i", 0.0228, 0.9806, 0.792], ["H", "2i", 0.0485, 0.6797, 0.0252], ["H", "2i", 0.1103, 0.5906, 0.6852], ["H", "2i", 0.1484, 0.9232, 0.3974], ["H", "2i", 0.2124, 0.6285, 0.1892], ["H", "2i", 0.238, 0.1677, 0.1128], ["H", "2i", 0.2454, 0.2446, 0.7607], ["H", "2i", 0.3472, 0.8419, 0.6395], ["H", "2i", 0.4651, 0.5838, 0.6098], ["H", "2i", 0.4692, 0.3417, 0.0668]]}}, "notes_on_the_results": {"notes": ["DFT reaches this structure both by itself and after a learned potential has taken the relaxation's first steps. No distortion of lower symmetry was looked for, except any that an order of spins or orbitals brings, so the crystal may be unstable against one.", "Through its 3 N, Li shares an edge with 1 Li. That count leaves out Na and B.", "The formation energy is relative to bcc Na, bcc Li, α-rhombohedral B, N₂ molecules and H₂ molecules.", "Learned potentials relaxed some other structures of this formula and put them higher, and DFT didn't calculate them, so one may still be lower. The nearest is in space group Pca2_1, and is estimated to lie about 5 meV per atom higher.", "The relaxed crystal is itself among the listed phases, one from the Materials Project, and the Materials Project or the COD lists a sample in its space group.", "No moments survive from a start with parallel spins.", "The band gap is indirect, from the zone-boundary point k = (0.5, 0, −0.5) to the zone-boundary point k = (0, 0, 0.5). The least direct gap lies at a point near k = (0.06, −0.16, 0.25). Here k is in the reciprocal axes of the conventional cell."]}, "run_times": {"relaxation_and_ground_state": ["The learned potential PET-MAD, first guess at the structure, which DFT may not use (32 atoms): 22 s on 4 vCPUs (AMD EPYC).", "r²SCAN single point, 3 runs (32 atoms): from 7 s to 9 s (both of those: 40 k-points, spin-polarised) on 16 vCPUs (AMD EPYC), summing to 24 s.", "r²SCAN relaxation, 3 runs (32 atoms): from 6 s (24 k-points, 2 steps) to 18 s (40 k-points, 12 steps) on 16 vCPUs (AMD EPYC), summing to 39 s.", "r²SCAN single point with band energies, 2 runs (32 atoms, 48 k-points): 8 s (bands at 30 k-points) and 9 s (bands at 101 k-points) on 16 vCPUs (AMD EPYC).", "Together these used 23 vCPU-minutes."]}}